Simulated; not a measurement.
{"formula": "Gd2VO4(AsO4)", "space_group": "I-4m2", "property": "magnetocrystalline anisotropy and orbital moments", "method": {"name": "r²SCAN with spin–orbit coupling, in the projected form, by second variation, and then self-consistently", "program": "dft", "known_error": "On insulators of Gd and Eu in our tests, the results that passed our checks missed the measured anisotropy by up to 0.4 meV for each such atom. r²SCAN has no unique form for spins that can tilt. On 60 random magnets with small cells, in the DFT code but with older PAW data and coarser k-meshes, the spin–orbit part in its multicollinear form, which we trust less, differed from the projected form's by a median of 21%, and had the other sign for 6."}, "notes": ["These values belong to the calculated collinear order, which may well not be the real one, and another order would have others.", "A half-filled f shell has next to no orbital moment, so its own anisotropy is small. In our tests on gadolinium and on compounds of it and of europium, the results that passed our checks missed the measured anisotropy by up to 0.4 meV for each such atom in insulators, in r²SCAN, and by up to 1.8 in metals, in PBEsol.", "The anisotropy is for 0 K, and includes the dipolar energy. We haven't tested the orbital moments against measurements.", "The remaining notes are on the crystal's structure and ground state.", "In a wide-gap oxide of Ti, V, Nb, Ta, Mo or W, the gap in r²SCAN is typically 0 to 15% below the measured edge of absorption, by our tests.", "r²SCAN can choose the wrong magnetic order, or give one to a crystal that really has none."], "caution": "The crystal's structure or ground state is in some doubt; see the notes after the results.", "values": {"anisotropy_constant_MJ_per_m3": 0.21, "anisotropy_energy_meV_per_magnetic_atom": 0.11, "easy_axis": "c", "direction_is_clear_of_the_known_error": false, "orbital_moments_μB": {"spins along c": {"Gd1": 0.015, "Gd2": 0.014}, "spins along a": {"Gd1": 0.014, "Gd2": 0.013}}}, "structure": {"cell": {"a": 7.185, "c": 6.351}, "sites": [["Gd", "2a", 0, 0, 0], ["Gd", "2c", 0, 0.5, 0.25], ["V", "2b", 0, 0, 0.5], ["As", "2d", 0, 0.5, 0.75], ["O", "8i", 0.1822, 0, 0.6726], ["O", "8i", 0.32, 0, 0.079]], "relaxed_in": "r²SCAN", "starting_structure": "a calculated one, made by putting other elements into a structure from the Materials Project or the Crystallography Open Database and relaxing it with the learned potential PET-OMat"}, "ground_state": {"method": "r²SCAN", "program": "dft", "energy_above_hull_meV_per_atom": 0, "magnetic_order": "ferrimagnetic", "kind_of_order_is_decided_in_this_method": false}, "notes_on_the_results": {"notes": ["In the calculated order, spins are opposed in all of the Gd1–Gd2 pairs at 3.93 Å. An element's sites are numbered as they come in the structure. The real crystal's pattern can be another.", "Spin–orbit coupling is added to the collinear state by second variation, and then self-consistently. In r²SCAN the spin moments within atomic spheres are Gd1 6.88, Gd2 −6.88 μB. Without spin–orbit coupling, and on a rough k-mesh, the gap is about 3.8 eV. With the coupling, the narrowest in the self-consistent runs is 3.83 eV.", "The easy axis comes out as c. Spins at right angles to it, along a, cost 0.108 meV per magnetic atom more, so K = 0.211 MJ/m³. K is less than semilocal functionals can miss by for half-filled f shells, so which direction is easier isn't settled.", "In meV per magnetic atom, the energy along a less that along c is made of +0.067 from spin–orbit coupling in second variation, −0.003 from making it self-consistent and +0.044 from the dipolar fields between the atoms (without a sample's shape). Half the change in each element's spin–orbit energy is Gd +0.059, V +0.001, As +0.000, O +0.002. That splits what two elements cause together equally between them, and would add up to the first part if second order were exact.", "Orbital moments are means over a site's atoms, projected on orthogonalised (Löwdin) atomic orbitals, in second variation, and positive where parallel to the atom's spin.", "The dipolar part is summed over the spin density of the run without spin–orbit coupling. It leaves out each atom's field on itself, taking an atom to be all the points that lie nearest to it. With touching spheres as the atoms, it would be +0.045 meV per magnetic atom, in place of +0.044.", "In its projected form, r²SCAN sees the spin density only along the direction that is being tested, so a tilt of the spins away from that direction has no exchange field.", "The finest k-mesh has 512 points, with a smearing of 0.05 eV. The directions are compared by their free energies at that smearing. The PAW data and the cutoff, of 594 eV, are the defaults of the DFT code.", "The remaining notes are on the crystal's structure and ground state.", "The magnetic order is undecided, since the lowest states are too close to rank with confidence. Its opposed Gd moments are equal, as in an antiferromagnet, and it counts as ferrimagnetic only because no symmetry relates their sites."]}, "run_times": {"this_property": ["r²SCAN single point (12 atoms, 4×4×4 k-mesh, spin-polarised): 16 s on 8 vCPUs (Intel Xeon).", "NumPy and SciPy, dipolar sum over the spin density: 8 s on 8 vCPUs (Intel Xeon).", "r²SCAN single point with force-theorem magnetic anisotropy, continued from the converged state (12 atoms, 4×4×4 k-mesh, 8×8×8 k-mesh for the non-self-consistent bands, spin-polarised): 2.5 min on 8 vCPUs (Intel Xeon).", "r²SCAN+SOC single point, 2 runs (12 atoms, 8×8×8 k-mesh, non-collinear): 2.4 to 5.6 min each on 8 vCPUs (Intel Xeon).", "Together these used 88 vCPU-minutes."]}}